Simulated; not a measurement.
{"title": "HF breaking the last Si–Si back bond of (*Si)SiF₃, with a second HF as the proton's relay, on Si(111), with one H on each top Si atom (after 2 HF)", "sort": "cleavage of the last back bond", "process": "chemical etching, by neutral molecules or atoms in a vacuum, with no ions, light or solvent", "equation": "(*Si)SiF₃ + HF(g) + HF(g) → *SiH + HF(g) + SiF₄(g)", "notation": "A star marks an atom that is bound to the rest of the solid, a dot a dangling bond, and (g) one molecule or atom in the gas.", "surface": "Si(111), with one H on each top Si atom. On the reacting Si atom, F took the place of H. The surface had already been through (*Si)₃SiF + HF(g) → (*Si)₂SiF₂ + *SiH. Then came (*Si)₂SiF₂ + HF(g) → (*Si)SiF₃ + *SiH. Each earlier step gave the lowest such product that a search found, whatever its barrier.", "molecules": ["HF, hydrogen fluoride"], "series": [{"series": "A molecule breaks one of a surface atom's bonds (the etchant: HF; the surface: Si(111), with one H on each top Si atom; the site: 1; the bond: to *Si (a back bond); the atom's end groups: F₃; the atom's bonds to the solid: 1; the earlier steps: 2 × HF)", "what_changes": "the proton's relay", "here": "HF"}, {"series": "A molecule breaks one of a surface atom's bonds (the etchant: HF; the proton's relay: HF; the atom's end groups: F₃; the atom's bonds to the solid: 1; the earlier steps: 2 × HF; the kind of bond: one to the solid)", "what_changes": "the surface and its site", "here": "Si(111), with one H on each top Si atom; site 1; (*Si)SiF₃; bond to *Si (a back bond)"}, {"series": "A molecule breaks one of a surface atom's bonds (the etchant: HF; the proton's relay: HF; the surface: Si(111), with one H on each top Si atom; the site: 1; the atom's end groups at first: F; the kind of bond: one to the solid; the earlier steps' gas: HF)", "what_changes": "the number of earlier steps on that atom", "here": "2, (*Si)SiF₃, bond to *Si (a back bond)"}], "method": {"slab": "The slab was cut from the bulk crystal, with 3 bilayers and an H-capped back. The lowest bilayer and its H are held. For this record DFT relaxed all but the 27 held atoms of the slab's 76 (Si₅₄H₁₉F₃), in a periodic cell of 11.53 by 11.53 Å at 120° (1.15 nm²) that is 27.5 Å high.", "dft": "Plane-wave PAW DFT, with a cutoff of 570 eV (around which the plane waves fade out), a 2×2 mesh of k-points shifted from Γ by 0.5 and 0.5 of a step, Gaussian smearing of 0.01 eV and a dipole correction. Each gas is one molecule in a box, at the same cutoff. Structures were converged on r²SCAN+rVV10's own forces, to 0.03 eV/Å unless a doubt says otherwise, by our optimiser, in which a learned potential only chooses the next point. Each energy is then a single point with a search for lower electronic states, magnetic ones included. The values in HSE06-D3(BJ), rev-vdW-DF2, RPBE and ωB97M-V are such single points on r²SCAN+rVV10's structures, and not those methods' own minima or saddles. RPBE has no dispersion term, so can put a state that dispersion binds, as it does a large adsorbed molecule, far too high.", "search": "Paths were searched with the potential PET-MAD (PET-MAD-S 1.6, learned from r²SCAN without spin), with D3(BJ) added. From 1 choice of reacting atoms it relaxed 212 poses with the bonds half made, tried to climb from 27 of them to saddles, and drove the bonds from 16 other starts, and found 9 paths, repeats included. 5 of the lowest paths were then tried in DFT. The record gives one that runs downhill from the gas if there is one, and otherwise the lowest, preferring those without side reactions. Each saddle has a negative curvature in DFT, and was followed down on both sides. A lower path, or another reaction altogether, may exist. Any barrier between the gas and the path's start wasn't searched for in DFT. Beside those counts, a second search from 40 new starts, with another learned potential, offered DFT one further path. The lowest product was also sought by a second search, from new starts.", "clusters": "A value “on a cluster” is the slab's in ωB97M-V, plus the named method's less ωB97M-V's on H11F5Si5, which is cut from each structure around the reacting atoms, with H on its 7 cut bonds. A gas is its own cluster. Those runs are the DFT code's, all-electron and scalar-relativistic, with the functionals in x2c-TZVPPall with added diffuse functions, and with no counterpoise correction. CCSD(T) is on restricted Hartree–Fock orbitals, with a frozen core and frozen natural orbitals, in x2c-TZVPPall, and MP2 adds the step to x2c-QZVPPall with diffuse functions, without extrapolating. Whatever the cluster leaves out, such as most of a molecule's binding by dispersion, stays the hybrid's. As a test of the cut, the change from r²SCAN+rVV10 to ωB97M-V in the barrier differs by 0.02 eV between cluster and slab, or 1% of that value.", "zero_point_terms": "They are harmonic, from the vibrations of 14 atoms at and around the reacting bonds, with all the others held.", "warnings": "The optimiser's points go through the program's interface for dynamics, which can warn of a trajectory's energy whenever the search jumps to an unrelated structure. A real change of electronic state at a given structure shows against its single point, and is then listed as a doubt."}, "known_errors": ["Where 17 saddles from the same search were set against experiments, mostly for small molecules on silicon and metals, r²SCAN+rVV10's energy from the gas was off by 0.38 eV on average (70% of their mean size), and too low in 16. Against seven measured activation energies of eliminations from silanes, halodisilanes and germanes in the gas, r²SCAN+rVV10 with zero-point terms was off by 0.18 eV on average (8%), and missed our mark on the changes between like reactions (0.28 eV off, or about 100% of their mean size). On those molecules ωB97M-V (7%) and CCSD(T) (5%) met our marks. The highest step of one atom's removal didn't predict the measured activation energies of eight whole etches of Si and SiO₂, and missed our mark. Three of those, all by halogens or their atoms, had a stage for which no path to a stable product was found, and the other five were off by 0.8 eV on average (about 80%).", "In a random 44 steps with a whole barrier, a harder search from another seed moved that by a mean 0.04 eV (3%), and lowered no highest saddle by over 0.05 eV, but in two it found only a barrier 0.3 or 0.5 eV (5 or 48%) higher. Of eight with a partial or stray path, it lowered one by 1.05 eV (75% of those barriers' mean). Of 11 with no barrier, it gave a saddle in one. ", "Energies are electronic ones, extrapolated to no smearing, with no zero-point, thermal or entropy terms and no spin–orbit coupling. They hold for this slab and coverage, and the slab's size wasn't varied for this case.", "A surface that earlier steps prepared may not be in its lowest form. ", "The earlier steps leave the group in a pit, where its neighbours' new atoms can press on it, and its leaving relieves that strain. "], "reacting_bonds": {"mechanism_searched": "The reacting Si atom gains F, and the Si atom from which it parts gains H. The proton goes by way of a second HF, which takes it and gives up one of its own.", "site_and_mechanism": "by a relay", "bonds_to_form": ["Si46–F77", "F79–H78", "Si45–H80"], "bonds_to_break": ["F77–H78", "F79–H80", "Si46–Si45"]}, "outcome": "Two saddles were found on the path. On its path the second molecule reacts by itself, and relays no proton, and the first only takes its place afterwards.", "values": [{"quantity": "barrier", "definition": "The energy of saddle 1 less that of the adsorbed complex. It's the path's largest rise from a minimum to a later saddle. The path itself starts 0.24 eV above the latter, and no barrier between those two was calculated.", "eV": {"r²SCAN+rVV10": 1.65, "CCSD(T) on a cluster": 2.01, "HSE06-D3(BJ)": 1.9, "rev-vdW-DF2": 1.7, "RPBE": 2.01, "ωB97M-V": 1.88}, "agreement": "The slab's 4 methods with dispersion span 0.25 eV, or 15% of r²SCAN+rVV10's value.", "zero_point_term_to_add_eV": {"r²SCAN+rVV10": -0.15}}, {"quantity": "saddle's energy from the gas", "definition": "The energy of saddle 1 less that of the reactants apart. It's negative where the saddle lies below the gas's level.", "eV": {"r²SCAN+rVV10": 0.98, "CCSD(T) on a cluster": 1.43, "HSE06-D3(BJ)": 1.29, "rev-vdW-DF2": 1.09, "RPBE": 1.74, "ωB97M-V": 1.27}, "agreement": "The slab's 4 methods with dispersion agree on the sign, and span 0.31 eV, or 32% of r²SCAN+rVV10's value. RPBE, without dispersion, has the same sign as r²SCAN+rVV10.", "zero_point_term_to_add_eV": {"r²SCAN+rVV10": 0.0}}, {"quantity": "reverse barrier", "definition": "The energy of saddle 1 less that of intermediate 2. It's the largest such rise on the way back from the path's end. Each method takes its own largest such value, among the sound states that it calculated, so in CCSD(T) on a cluster and RPBE it's from the path's end to saddle 1.", "eV": {"r²SCAN+rVV10": 3.27, "CCSD(T) on a cluster": 3.68, "HSE06-D3(BJ)": 3.34, "rev-vdW-DF2": 3.13, "RPBE": 3.5, "ωB97M-V": 3.49}, "agreement": "The slab's 4 methods with dispersion span 0.36 eV, or 11% of r²SCAN+rVV10's value.", "zero_point_term_to_add_eV": {"r²SCAN+rVV10": -0.09}}, {"quantity": "adsorption energy", "definition": "The energy of the adsorbed complex less that of the reactants apart. It's negative where the gas binds, before it reacts. Only places near the reacting sites were searched.", "eV": {"r²SCAN+rVV10": -0.67, "CCSD(T) on a cluster": -0.58, "HSE06-D3(BJ)": -0.6, "rev-vdW-DF2": -0.61, "RPBE": -0.26, "ωB97M-V": -0.61}, "agreement": "The slab's 4 methods with dispersion agree on the sign, and span 0.07 eV, or 10% of r²SCAN+rVV10's value. RPBE, without dispersion, has the same sign as r²SCAN+rVV10.", "zero_point_term_to_add_eV": {"r²SCAN+rVV10": 0.15}}, {"quantity": "reaction energy", "definition": "The energy of the products apart less that of the reactants apart. It's negative where the step releases energy. The surface after was relaxed from this path's end, and may not be in its lowest form.", "eV": {"r²SCAN+rVV10": -1.73, "CCSD(T) on a cluster": -1.78, "HSE06-D3(BJ)": -1.55, "rev-vdW-DF2": -1.59, "RPBE": -1.99, "ωB97M-V": -1.7}, "agreement": "The slab's 4 methods with dispersion agree on the sign, and span 0.18 eV, or 10% of r²SCAN+rVV10's value. RPBE, without dispersion, has the same sign as r²SCAN+rVV10.", "zero_point_term_to_add_eV": {"r²SCAN+rVV10": 0.02}}, {"quantity": "reaction energy before anything leaves", "definition": "The energy of the path's end less that of the reactants apart.", "eV": {"r²SCAN+rVV10": -2.29, "CCSD(T) on a cluster": -2.25, "HSE06-D3(BJ)": -2.04, "rev-vdW-DF2": -2.03, "RPBE": -1.76, "ωB97M-V": -2.21}, "agreement": "The slab's 4 methods with dispersion agree on the sign, and span 0.26 eV, or 11% of r²SCAN+rVV10's value. RPBE, without dispersion, has the same sign as r²SCAN+rVV10.", "zero_point_term_to_add_eV": {"r²SCAN+rVV10": 0.09}}, {"quantity": "desorption energy of what leaves", "definition": "The energy of the products apart less that of the path's end. It includes the surface's relaxation afterwards, and no barrier to it was searched for.", "eV": {"r²SCAN+rVV10": 0.56, "CCSD(T) on a cluster": 0.47, "HSE06-D3(BJ)": 0.49, "rev-vdW-DF2": 0.44, "RPBE": -0.23, "ωB97M-V": 0.52}, "agreement": "The slab's 4 methods with dispersion agree on the sign, and span 0.12 eV, or 21% of r²SCAN+rVV10's value. RPBE, without dispersion, has the opposite sign to r²SCAN+rVV10.", "zero_point_term_to_add_eV": {"r²SCAN+rVV10": -0.07}}], "rate_constants": {"about": "log₁₀ of rates in s⁻¹ over one saddle at one site, by harmonic transition-state theory. Each takes its method's energies, and r²SCAN+rVV10's quantum vibrations of the atoms that the zero-point terms cover, with those under 50 cm⁻¹ raised to that. The spread is that of the methods with dispersion. It isn't the whole error, since tunnelling, other paths, anharmonic motion and the other atoms' entropy are left out. None is given where a barrier is too low for the theory, or from a molecule that the method binds by under 3kT. They haven't been checked against measurements, and aren't rates of growth or etching.", "tables": [{"of": "From the adsorbed complex over saddle 1. The molecule can desorb instead, so this doesn't rank gases by how readily they react.", "rates": [{"celsius": 25, "log10_per_second": {"r²SCAN+rVV10": -13.7, "CCSD(T) on a cluster": -19.7, "HSE06-D3(BJ)": -17.9, "rev-vdW-DF2": -14.5, "RPBE": -19.7, "ωB97M-V": -17.6}, "spread_in_decades": 6.0}, {"celsius": 250, "log10_per_second": {"r²SCAN+rVV10": -2.7, "CCSD(T) on a cluster": -6.1, "HSE06-D3(BJ)": -5.1, "rev-vdW-DF2": -3.2, "RPBE": null, "ωB97M-V": -5.0}, "spread_in_decades": 3.4}, {"celsius": 600, "log10_per_second": {"r²SCAN+rVV10": 3.2, "CCSD(T) on a cluster": 1.1, "HSE06-D3(BJ)": 1.7, "rev-vdW-DF2": 2.9, "RPBE": null, "ωB97M-V": 1.8}, "spread_in_decades": 2.1}]}, {"of": "Backwards from intermediate 2 over saddle 1. The molecule can desorb instead, so this doesn't rank gases by how readily they react.", "rates": [{"celsius": 25, "log10_per_second": {"r²SCAN+rVV10": -42.1, "CCSD(T) on a cluster": -48.8, "HSE06-D3(BJ)": -43.3, "rev-vdW-DF2": -39.6, "RPBE": null, "ωB97M-V": -45.8}, "spread_in_decades": 9.2}, {"celsius": 250, "log10_per_second": {"r²SCAN+rVV10": -18.8, "CCSD(T) on a cluster": -22.7, "HSE06-D3(BJ)": -19.5, "rev-vdW-DF2": -17.4, "RPBE": null, "ωB97M-V": -21.0}, "spread_in_decades": 5.3}, {"celsius": 600, "log10_per_second": {"r²SCAN+rVV10": -6.4, "CCSD(T) on a cluster": -8.8, "HSE06-D3(BJ)": -6.9, "rev-vdW-DF2": -5.6, "RPBE": null, "ωB97M-V": -7.7}, "spread_in_decades": 3.2}]}]}, "notes": ["Where two minima follow each other on the path, the saddle between them wasn't located. They can differ in conformation or in bonding.", "A separate search over sites and conformers found no product of this equation alone that lies more than 0.05 eV below this path's."], "states": {"about": "All of these are r²SCAN+rVV10's, unless a key names another method. An atom's number is its place in the cell, and a bonded neighbour is any atom within about 1.3 times the sum of the covalent radii, which at a saddle can be a mere contact. Energies count from the surface before the step, with any arriving gas far away. An imaginary wavenumber is from DFT's curvature along a direction that the optimiser's model gave, so its size is a lower limit. Stiff vibrations are the harmonic ones above 1300 cm⁻¹, of the atoms around the reacting bonds alone. Bader's charges are left out where their basins were doubtful, and on a slab with covalent bonds between like atoms, where their signs can mislead. Löwdin's are on another scale, and are too positive by the electrons that their orbitals miss, as their mean shows. A slab's gap and edges are those of the whole thin slab at its k-points, surface states and underside included, so they aren't the material's own. Those points omit Γ, so they can overstate even the slab's gap, and serve only to compare states. Where a molecule has no bound empty level, its LUMO is a state of its box. The dipole is the whole cell's, and is positive where its positive end is on top.", "in_order": [{"state": "the surface before the step", "is": "a minimum", "lengths_Å": {"Si46–Si45": 2.35}, "stiff_vibrations_per_cm": [2158, 2176], "bonded_neighbours_Å": {"Si45": "Si54 2.34, Si48 2.35, Si46 2.35, Si30 2.44", "Si46": "F75 1.59, F72 1.59, F73 1.59, Si45 2.35"}, "loewdin_charges_e": {"Si45": -0.07, "Si46": 1.66, "mean of all atoms": 0.04}, "gap_eV": {"r²SCAN+rVV10": 1.47, "HSE06-D3(BJ)": 1.9}, "band_edges_from_the_vacuum_eV": {"r²SCAN+rVV10": {"highest_filled": -5.45, "lowest_empty": -3.98}, "HSE06-D3(BJ)": {"highest_filled": -5.71, "lowest_empty": -3.81}}, "dipole_e_Å": -0.25}, {"state": "the first arriving gas", "is": "a molecule of HF", "lengths_Å": {"F77–H78": 0.92}, "stiff_vibrations_per_cm": [4095], "bonded_neighbours_Å": {"F77": "H78 0.92", "H78": "F77 0.92"}, "loewdin_charges_e": {"F77": -0.46, "H78": 0.53, "mean of all atoms": 0.04}, "homo_lumo_gap_eV": {"r²SCAN+rVV10": 9.73, "HSE06-D3(BJ)": 10.74}}, {"state": "the second arriving gas", "is": "a molecule of HF", "lengths_Å": {"F79–H80": 0.92}, "stiff_vibrations_per_cm": [4095], "bonded_neighbours_Å": {"F79": "H80 0.92", "H80": "F79 0.92"}, "loewdin_charges_e": {"F79": -0.46, "H80": 0.53, "mean of all atoms": 0.04}, "homo_lumo_gap_eV": {"r²SCAN+rVV10": 9.73, "HSE06-D3(BJ)": 10.74}}, {"state": "the adsorbed complex", "is": "a minimum off the path, the lowest that was found with the gas whole, which may lie at another site", "energy_eV": -0.67, "lengths_Å": {"F79–H78": 2.95, "F77–H78": 0.94, "F79–H80": 0.94, "H78–F75": 1.65, "F77–F75": 2.59}, "stiff_vibrations_per_cm": [2155, 2189, 3649, 3758], "bonded_neighbours_Å": {"F75": "Si46 1.62", "F77": "H78 0.94", "H78": "F77 0.94", "F79": "H80 0.94", "H80": "F79 0.94"}, "loewdin_charges_e": {"F75": -0.47, "F77": -0.43, "H78": 0.5, "F79": -0.49, "H80": 0.49, "mean of all atoms": 0.04}, "gap_eV": {"r²SCAN+rVV10": 1.47, "HSE06-D3(BJ)": 1.9}, "dipole_e_Å": -0.34}, {"state": "the path's start", "is": "a minimum", "energy_eV": -0.43, "lengths_Å": {"Si46–F77": 3.92, "F79–H78": 3.89, "Si45–H80": 4.33, "F77–H78": 0.93, "F79–H80": 0.93, "Si46–Si45": 2.36}}, {"state": "saddle 1", "is": "a saddle", "energy_eV": 0.98, "lengths_Å": {"Si46–F77": 3.84, "F79–H78": 3.52, "Si45–H80": 1.86, "F77–H78": 0.93, "F79–H80": 1.17, "Si46–Si45": 2.66}, "angles_deg": {"H78–F77–Si46": 30, "Si45–Si46–F77": 73, "F77–H78–F79": 132, "H80–F79–H78": 80, "F79–H80–Si45": 163, "Si46–Si45–H80": 43}, "imaginary_wavenumber_per_cm": 1020, "stiff_vibrations_per_cm": [1408, 2184, 2200, 3887], "bonded_neighbours_Å": {"Si45": "H80 1.86, Si48 2.35, Si54 2.37, Si30 2.47, Si46 2.66", "Si46": "F73 1.58, F72 1.60, F75 1.60, F79 1.89, H80 1.82, Si45 2.66", "F77": "H78 0.93", "H78": "F77 0.93", "F79": "H80 1.17, Si46 1.89", "H80": "F79 1.17, Si46 1.82, Si45 1.86"}, "loewdin_charges_e": {"Si45": -0.05, "Si46": 1.79, "F77": -0.47, "H78": 0.5, "F79": -0.41, "H80": 0.28, "mean of all atoms": 0.04}, "gap_eV": {"r²SCAN+rVV10": 1.48, "HSE06-D3(BJ)": 1.9}, "dipole_e_Å": -0.3}, {"state": "intermediate 1", "is": "a minimum", "energy_eV": -2.18, "lengths_Å": {"Si46–F77": 2.91, "F79–H78": 3.33, "Si45–H80": 1.47, "F77–H78": 0.92, "F79–H80": 2.81, "Si46–Si45": 4.31}, "other_bonds_since_the_reactants": "Si46–F79 formed"}, {"state": "intermediate 2", "is": "a minimum", "energy_eV": -2.29, "lengths_Å": {"Si46–F77": 2.87, "F79–H78": 2.55, "Si45–H80": 1.47, "F77–H78": 0.93, "F79–H80": 2.78, "Si46–Si45": 4.34}, "stiff_vibrations_per_cm": [2075, 2175, 2295, 3786], "bonded_neighbours_Å": {"Si45": "H80 1.47, Si48 2.32, Si54 2.32, Si30 2.35", "Si46": "F75 1.56, F72 1.56, F79 1.57, F73 1.57", "F77": "H78 0.93", "H78": "F77 0.93", "F79": "Si46 1.57", "H80": "Si45 1.47"}, "loewdin_charges_e": {"Si45": 0.13, "Si46": 2.15, "F77": -0.45, "H78": 0.49, "F79": -0.47, "H80": -0.07, "mean of all atoms": 0.04}, "gap_eV": {"r²SCAN+rVV10": 1.49, "HSE06-D3(BJ)": 1.92}, "dipole_e_Å": -0.22, "other_bonds_since_the_reactants": "Si46–F79 formed"}, {"state": "saddle 2", "is": "a saddle", "energy_eV": -1.03, "lengths_Å": {"Si46–F77": 1.79, "F79–H78": 1.13, "Si45–H80": 1.48, "F77–H78": 1.2, "F79–H80": 2.95, "Si46–Si45": 4.16}, "angles_deg": {"H78–F77–Si46": 80, "Si45–Si46–F77": 61, "F77–H78–F79": 128, "H80–F79–H78": 81, "F79–H80–Si45": 119, "Si46–Si45–H80": 34}, "imaginary_wavenumber_per_cm": 665, "stiff_vibrations_per_cm": [1895, 2115, 2169, 2225], "bonded_neighbours_Å": {"Si45": "H80 1.48, Si48 2.33, Si54 2.33, Si30 2.37", "Si46": "F75 1.56, F72 1.58, F73 1.58, F77 1.79, F79 1.82", "F77": "H78 1.20, Si46 1.79", "H78": "F79 1.13, F77 1.20", "F79": "H78 1.13, Si46 1.82", "H80": "Si45 1.48"}, "loewdin_charges_e": {"Si45": 0.13, "Si46": 2.1, "F77": -0.42, "H78": 0.48, "F79": -0.4, "H80": -0.09, "mean of all atoms": 0.04}, "gap_eV": {"r²SCAN+rVV10": 1.49, "HSE06-D3(BJ)": 1.92}, "dipole_e_Å": -0.08}, {"state": "the path's end", "is": "a minimum", "energy_eV": -2.29, "lengths_Å": {"Si46–F77": 1.56, "F79–H78": 0.93, "Si45–H80": 1.47, "F77–H78": 3.07, "F79–H80": 2.97, "Si46–Si45": 4.92}, "stiff_vibrations_per_cm": [2042, 2162, 2286, 3777], "bonded_neighbours_Å": {"Si45": "H80 1.47, Si54 2.32, Si48 2.32, Si30 2.35", "Si46": "F75 1.56, F73 1.56, F77 1.56, F72 1.56", "F77": "Si46 1.56", "H78": "F79 0.93", "F79": "H78 0.93", "H80": "Si45 1.47"}, "loewdin_charges_e": {"Si45": 0.13, "Si46": 2.15, "F77": -0.47, "H78": 0.49, "F79": -0.45, "H80": -0.06, "mean of all atoms": 0.04}, "gap_eV": {"r²SCAN+rVV10": 1.49, "HSE06-D3(BJ)": 1.92}, "dipole_e_Å": -0.15}, {"state": "the surface after the step", "is": "a minimum", "lengths_Å": {"Si45–H80": 1.47}, "stiff_vibrations_per_cm": [2147, 2149, 2280], "bonded_neighbours_Å": {"Si45": "H80 1.47, Si54 2.32, Si48 2.32, Si30 2.35", "H80": "Si45 1.47"}, "loewdin_charges_e": {"Si45": 0.13, "H80": -0.06, "mean of all atoms": 0.04}, "gap_eV": {"r²SCAN+rVV10": 1.49, "HSE06-D3(BJ)": 1.92}, "band_edges_from_the_vacuum_eV": {"r²SCAN+rVV10": {"highest_filled": -5.06, "lowest_empty": -3.57}, "HSE06-D3(BJ)": {"highest_filled": -5.3, "lowest_empty": -3.38}}, "dipole_e_Å": 0.0}, {"state": "the first leaving gas", "is": "a molecule of HF", "lengths_Å": {"F79–H78": 0.92}, "stiff_vibrations_per_cm": [4093], "bonded_neighbours_Å": {"H78": "F79 0.92", "F79": "H78 0.92"}, "loewdin_charges_e": {"H78": 0.53, "F79": -0.46, "mean of all atoms": 0.04}, "homo_lumo_gap_eV": {"r²SCAN+rVV10": 9.73, "HSE06-D3(BJ)": 10.74}}, {"state": "the second leaving gas", "is": "a molecule of SiF₄", "lengths_Å": {"Si46–F77": 1.56}, "bonded_neighbours_Å": {"Si46": "F75 1.56, F77 1.56, F73 1.56, F72 1.56", "F77": "Si46 1.56"}, "loewdin_charges_e": {"Si46": 2.19, "F77": -0.47, "mean of all atoms": 0.06}, "homo_lumo_gap_eV": {"r²SCAN+rVV10": 10.51, "HSE06-D3(BJ)": 11.53}}]}, "structures": {"about": "Positions in Å of the reacting groups and the atoms that hold them, with the vacuum along +z. The minima and saddles are r²SCAN+rVV10's. The slab is periodic in its plane, so two bonded atoms may be printed a cell apart.", "the path's start": "Si30 3.85 2.30 11.55; Si45 3.86 2.09 13.99; Si46 3.98 3.38 15.96; Si48 5.84 0.96 14.57; Si54 1.87 0.96 14.52; F72 5.44 3.76 16.43; F73 3.08 4.63 16.29; F75 3.53 2.34 17.10; F77 3.83 -0.28 17.34; H78 3.79 0.64 17.41; F79 0.30 2.36 17.50; H80 0.91 1.76 17.14", "saddle 1": "Si30 3.84 2.29 11.58; Si45 3.85 2.07 14.04; Si46 4.14 3.50 16.26; Si48 5.84 0.97 14.60; Si54 1.84 0.93 14.56; F72 5.74 3.39 16.21; F73 4.04 5.03 16.63; F75 3.93 2.51 17.51; F77 3.82 -0.17 17.35; H78 3.86 0.73 17.56; F79 2.26 3.52 16.13; H80 2.75 3.06 15.17", "saddle 2": "Si30 3.84 2.23 11.45; Si45 3.85 2.06 13.81; Si46 3.96 4.06 17.46; Si48 5.81 1.05 14.55; Si54 1.88 1.03 14.52; F72 5.46 3.88 16.98; F73 3.70 5.49 16.83; F75 3.86 4.25 19.01; F77 3.80 2.28 17.45; H78 2.68 2.59 17.14; F79 2.26 3.63 16.99; H80 3.81 3.37 14.49", "the path's end": "Si30 3.84 2.22 11.42; Si45 3.85 2.09 13.76; Si46 4.70 4.89 17.71; Si48 5.79 1.07 14.54; Si54 1.90 1.06 14.49; F72 5.98 5.71 18.07; F73 3.76 5.82 16.88; F75 4.01 4.44 19.03; F77 5.16 3.65 16.87; H78 2.30 2.54 16.65; F79 2.36 3.43 16.95; H80 3.81 3.43 14.36"}, "run_times": ["r²SCAN+rVV10 relaxation, with the learned potential PET-MAD choosing the steps, 15 runs (72 to 80 atoms): 26 to 125 s each on 16 vCPUs (AMD EPYC, Intel Xeon).", "r²SCAN+rVV10 single point, with a search for lower electronic states, 21 runs (72 to 80 atoms): 39 to 143 s each on 16 vCPUs (AMD EPYC, Intel Xeon).", "search for the lowest product with the learned potential PET-MAD and D3(BJ), 4 runs (74 to 80 atoms): 104 to 215 s each on 16 vCPUs (AMD EPYC, Intel Xeon).", "r²SCAN+rVV10 relaxation of a molecule in the DFT code, with the learned potential PET-MAD choosing the steps, 4 runs (2 to 5 atoms): 11 to 35 s each on 8 vCPUs (AMD EPYC).", "r²SCAN+rVV10 single point of a molecule in the DFT code, with a search for lower electronic states, 4 runs (2 to 5 atoms): 17 to 35 s each on 8 vCPUs (AMD EPYC).", "relaxations with the learned potential PET-MAD and D3(BJ) (76 atoms): 205 s on 8 vCPUs (AMD EPYC).", "search for the step's paths with the learned potential PET-MAD and D3(BJ) (80 atoms): 4,328 s on 16 vCPUs (AMD EPYC).", "starts for a second search with the learned potential PET-MAD and D3(BJ) (80 atoms): 249 s on 8 vCPUs (AMD EPYC).", "searches for saddles and their ends with a learned potential, and not DFT (80 atoms): 110 s on one shared H100.", "single points on a second search's paths with the learned potential PET-MAD and D3(BJ) (80 atoms): 39 s on 4 vCPUs (Intel Xeon).", "r²SCAN+rVV10 search for saddles and their ends in the DFT code, with the learned potential PET-MAD choosing the steps (80 atoms): 1,005 s on 16 vCPUs (AMD EPYC).", "first guesses at the step's saddles with the learned potential PET-MAD and D3(BJ) (78 atoms): 151 s on 16 vCPUs (Intel Xeon).", "relaxations with a learned potential, and not DFT (73 atoms): 13 s on one shared H100.", "checks of the proposed structures with the learned potential PET-MAD and D3(BJ) (78 atoms): 39 s on 8 vCPUs (Intel Xeon).", "rev-vdW-DF2 single point of a molecule in the DFT code, with a search for lower electronic states, 3 runs (2 to 5 atoms): 9 to 17 s each on 8 vCPUs (AMD EPYC).", "RPBE single point of a molecule in the DFT code, with a search for lower electronic states, 3 runs (2 to 5 atoms): 6 to 10 s each on 8 vCPUs (AMD EPYC).", "HSE06-D3(BJ) single point of a molecule in the DFT code, with a search for lower electronic states, 3 runs (2 to 5 atoms): 12 to 18 s each on 8 vCPUs (AMD EPYC).", "ωB97M-V single point of a molecule in the DFT code, with a search for lower electronic states, 3 runs (2 to 5 atoms): 30 to 48 s each on 8 vCPUs (AMD EPYC).", "rev-vdW-DF2 single point, with a search for lower electronic states (76 atoms): 55 s on 16 vCPUs (AMD EPYC).", "RPBE single point, with a search for lower electronic states (76 atoms): 42 s on 16 vCPUs (AMD EPYC).", "HSE06-D3(BJ) single point, with a search for lower electronic states (76 atoms): 17 s on one H200.", "ωB97M-V single point, with a search for lower electronic states (76 atoms): 44 s on one H200.", "rev-vdW-DF2 single points on 6 structures in the DFT code, with a search for lower electronic states (80 atoms): 320 s on 16 vCPUs (Intel Xeon).", "RPBE single points on 6 structures in the DFT code, with a search for lower electronic states (80 atoms): 389 s on 16 vCPUs (Intel Xeon).", "HSE06-D3(BJ) single points on 6 structures in the DFT code, with a search for lower electronic states (80 atoms): 89 s on one H200.", "ωB97M-V single points on 6 structures in the DFT code, with a search for lower electronic states (80 atoms): 254 s on one H200.", "r²SCAN+rVV10 force constants by finite differences in the DFT code, 7 runs (73 to 80 atoms): 229 to 1,634 s each on 16 vCPUs (AMD EPYC, Intel Xeon).", "r²SCAN+rVV10 force constants by finite differences in the DFT code, 3 runs (2 to 5 atoms): 25 to 86 s each on 8 vCPUs (AMD EPYC).", "single points of a molecule or a capped cluster in HSE06-D3(BJ), ωB97M-V, r²SCAN+rVV10, in a triple-zeta basis, in the DFT code, 10 runs (2 to 21 atoms): 3 to 27 s each on 8 vCPUs (AMD EPYC, Intel Xeon).", "CCSD(T) of a molecule or a capped cluster in a triple-zeta basis, with MP2 in a quadruple-zeta one, in the DFT code (17 atoms): 80 s on 16 vCPUs (AMD EPYC).", "CCSD(T) of a molecule or a capped cluster in a triple-zeta basis, with MP2 in a quadruple-zeta one, in the DFT code, 4 runs (2 to 14 atoms): 4 to 46 s each on 8 vCPUs (AMD EPYC, Intel Xeon).", "CCSD(T) of a molecule or a capped cluster in a triple-zeta basis, with MP2 in a quadruple-zeta one, in the DFT code, 5 runs (21 atoms): 44 to 93 s each on 32 vCPUs (AMD EPYC, Intel Xeon)."]}